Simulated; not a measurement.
{"formula": "BaCaRu2Si2", "space_group": "P4mm", "property": "relaxed structure and formation energy", "method": {"name": "r²SCAN", "program": "dft", "known_error": "On alloys and other crystals with few anions or none in our tests, it missed measured formation enthalpies by 0.05 eV per atom and volumes by 1.5% on average. Its competing phases and elements may have used any of our builds. Put on one zero, their energies agreed within 0.13 meV per atom in nine of ten, but about one magnetic run in fifty ended in another state."}, "notes": ["A learned potential took the relaxation's first steps, and DFT finished it. No distortion of lower symmetry was looked for, except any that an order of spins or orbitals brings, so the crystal may be unstable against one.", "The hull is built from a list of measured and predicted phases of these elements, in the same method. Most of those were relaxed by a learned potential and then loosely by DFT, which in a few left the potential's cell as it was.", "In our tests the cohesive energies of 22 transition metals missed by 0.4 eV per atom on average, and a compound carries its elements' errors in proportion.", "The states at the Fermi level are averaged over about 0.1 eV.", "A label such as Si1 counts that element's sites, in the structure's order.", "The formation energy is relative to bcc Ba, fcc Ca, hcp Ru and diamond Si.", "Our list of phases has no other structure of this formula, so none was compared."], "values": {"formation_energy_eV_per_atom": -0.652, "energy_above_hull_meV_per_atom": 23, "cohesive_energy_eV_per_atom": 4.99, "band_gap_eV": 0.0, "states_at_fermi_level_per_eV_per_atom": 0.49, "unenhanced_sommerfeld_coefficient_mJ_per_K2_per_mol_of_atoms": 1.16, "density_g_per_cm3": 5.15, "volume_Å3_per_atom": 23.43, "magnetic_order": "none", "dimensions_of_bonding": 3, "is_polar": true, "nearest_neighbours_Å": {"Ru–Si": 2.38, "Ca–Ru": 2.99, "Ba–Ru": 3.38}, "neighbours": {"Ba": "4 Ru at 3.38 Å, 6 Si (4 at 3.39, 1 at 3.65 and 1 at 4.02 Å), 4 Ca at 4.24 Å and 4 Ba at 4.28 Å", "Ca": "4 Ru at 2.99 Å, 5 Si (1 at 3.17 and 4 at 3.20 Å) and 4 Ba at 4.24 Å", "Ru": "4 Si (2 at 2.38 and 2 at 2.40 Å), 2 Ca at 2.99 Å, 4 Ru at 3.03 Å and 2 Ba at 3.38 Å", "Si1": "4 Ru at 2.38 Å, 4 Ca at 3.20 Å, 2 Ba at 3.65 and 4.02 Å and 4 Si at 3.70 Å", "Si2": "4 Ru at 2.40 Å, 1 Ca at 3.17 Å and 4 Ba at 3.39 Å"}, "lowest_mixture_of_other_formulas": [{"formula": "BaRuSi", "space_group": "P4/nmm", "share_of_atoms": 0.5, "formation_energy_eV_per_atom": -0.629, "structure_is_from": "OQMD"}, {"formula": "CaRuSi", "space_group": "P4/nmm", "share_of_atoms": 0.5, "formation_energy_eV_per_atom": -0.721, "structure_is_from": "OQMD"}], "energy_above_that_mixture_meV_per_atom": 23}, "structure": {"cell": {"a": 4.281, "c": 7.671}, "sites": [["Ba", "1a", 0, 0, 0], ["Ca", "1b", 0.5, 0.5, 0.3879], ["Ru", "2c", 0.5, 0, 0.6598], ["Si", "1a", 0, 0, 0.5241], ["Si", "1b", 0.5, 0.5, 0.8011]], "relaxed_in": "r²SCAN", "before_relaxation": {"source": "a calculated one from the Open Quantum Materials Database", "space_group": "P4mm", "cell": {"a": 4.313, "c": 7.543}, "sites": [["Ba", "1a", 0, 0, 0], ["Ca", "1b", 0.5, 0.5, 0.3753], ["Ru", "2c", 0.5, 0, 0.6537], ["Si", "1a", 0, 0, 0.5135], ["Si", "1b", 0.5, 0.5, 0.8002]]}}, "notes_on_the_results": {"notes": ["No lower state came from starting with parallel or opposed spins."]}, "run_times": {"relaxation_and_ground_state": ["The learned potential PET-MAD, first guess at the structure, which DFT may not use (6 atoms): 10 s on 4 vCPUs (Intel Xeon).", "r²SCAN single point, 11 runs: from 8 s (6 atoms, 216 k-points, light settings) to 46 s (12 atoms, 128 k-points, spin-polarised, light settings) on 4 vCPUs (AMD EPYC), summing to 3.2 min.", "r²SCAN single point (12 atoms, 108 k-points, spin-polarised, light settings): 13 s on 16 vCPUs (AMD EPYC).", "r²SCAN relaxation (6 atoms, 294 k-points, 6 steps): 17 s on 4 vCPUs (AMD EPYC).", "r²SCAN single point with band energies (6 atoms, 300 k-points, bands at 160 k-points): 22 s on 4 vCPUs (AMD EPYC).", "Together these used 20 vCPU-minutes."]}}